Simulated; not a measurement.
{"material": "amorphous Hf₅₆Sc₃₃Si₁₁ oxynitride with 50% N", "nominal_atomic_percent": {"Hf": 22.69, "N": 29.74, "O": 29.74, "Sc": 13.37, "Si": 4.46}, "how_its_cells_were_made": "The learned potential PET-MAD-S 1.6 cooled 6 melts of about 100 atoms (starting temperature 4400 to 4500 K) at 96 to 290 K/ps, with its pressure corrected to DFT's, to 45% of their starting temperature, and then to 300 K in a few ps. VASP, in r²SCAN+rVV10 without spin, then relaxed each glass's atoms and volume at 0 K. Springs kept the hot anions from pairing. So fast a quench leaves more disorder than a real glass has, and the composition may really crystallise or unmix.", "cell": "Number 1 of 6. One cell's values scatter about the glass's.", "atoms_in_the_cell": {"Hf": 23, "N": 30, "O": 30, "Sc": 14, "Si": 4}, "structure": {"method": "A learned potential's quench, last relaxed in r²SCAN+rVV10 by our DFT code.", "cubic_cell_side_angstrom": 11.041, "positions_angstrom": {"Hf": [[7.85, 1.24, 4.82], [7.27, 9.34, 3.32], [2.45, 10.02, 10.31], [5.66, 1.73, 7.21], [0.32, 4.26, 0.83], [10.72, 9.29, 8.24], [1.85, 3.11, 3.28], [7.96, 5.59, 10.68], [9.69, 6.06, 7.54], [2.48, 7.21, 7.7], [6.53, 3.4, 2.72], [7.75, 6.08, 5.09], [9.71, 6.11, 2.68], [4.34, 0.66, 4.19], [5.36, 6.29, 2.0], [9.42, 0.97, 1.62], [7.75, 8.65, 0.41], [6.07, 5.46, 7.42], [1.54, 0.11, 2.12], [6.03, 3.14, 10.48], [3.97, 5.7, 4.6], [0.7, 1.43, 9.5], [10.64, 0.03, 4.41]], "N": [[10.92, 4.48, 7.16], [9.72, 1.76, 8.77], [0.34, 7.36, 7.96], [2.48, 4.13, 4.99], [8.28, 4.83, 3.6], [9.81, 1.86, 5.3], [1.02, 10.68, 8.75], [4.37, 10.72, 10.68], [10.48, 2.42, 0.28], [7.6, 1.53, 6.88], [3.87, 1.2, 6.21], [6.01, 1.46, 9.24], [2.0, 9.2, 1.18], [3.11, 1.45, 2.78], [3.63, 7.05, 2.99], [1.68, 2.6, 8.21], [8.27, 2.09, 2.85], [0.26, 1.74, 3.02], [0.14, 7.66, 3.51], [5.02, 4.64, 3.2], [6.57, 7.99, 1.82], [8.48, 7.77, 4.09], [5.63, 2.17, 1.2], [8.58, 10.54, 4.31], [2.41, 7.01, 5.62], [5.77, 6.1, 5.52], [5.61, 10.3, 7.81], [0.21, 4.65, 3.16], [1.88, 0.81, 0.12], [10.57, 10.43, 2.25]], "O": [[8.23, 1.18, 10.88], [4.3, 6.28, 0.4], [8.13, 4.66, 6.75], [8.14, 3.62, 10.02], [7.91, 10.34, 1.61], [2.97, 9.05, 8.26], [6.18, 5.03, 9.51], [9.22, 7.5, 1.13], [2.47, 5.07, 7.99], [9.51, 6.01, 9.5], [4.56, 6.61, 8.1], [7.25, 7.42, 9.96], [5.03, 3.67, 7.24], [2.37, 6.99, 9.94], [4.09, 3.51, 10.3], [5.7, 10.65, 3.04], [10.7, 8.76, 10.26], [10.52, 9.27, 5.79], [8.72, 9.67, 8.21], [6.85, 10.09, 10.11], [0.7, 6.43, 0.99], [0.73, 4.63, 9.89], [9.44, 4.97, 0.99], [1.54, 10.39, 4.11], [7.69, 7.03, 7.27], [5.92, 2.0, 4.41], [6.68, 4.74, 1.05], [10.03, 6.56, 5.58], [2.18, 3.67, 1.36], [3.97, 9.76, 4.94]], "Sc": [[9.35, 2.86, 7.01], [3.03, 3.09, 6.71], [2.6, 7.17, 1.09], [10.99, 8.61, 1.47], [0.88, 5.6, 5.11], [8.03, 0.49, 8.67], [3.44, 2.13, 0.7], [6.99, 8.61, 8.3], [3.93, 5.46, 9.7], [6.02, 0.2, 1.08], [0.3, 6.84, 10.02], [9.81, 3.18, 3.7], [2.41, 8.46, 4.11], [3.75, 10.23, 6.84]], "Si": [[9.18, 2.39, 10.25], [10.07, 8.06, 4.75], [1.09, 4.18, 8.33], [5.48, 10.86, 9.43]]}}, "density": {"method": "The volume that VASP's r²SCAN+rVV10 gave after the learned potential's quench.", "known_error": "It was 4% from the measured density (root mean square) in 45 oxide glasses and dense films.", "g_per_cm3": 7.09}, "thermal_conductivity": {"method": "Calculated by the harmonic theory of Allen and Feldman, in r²SCAN+rVV10 without spin, by our plane-wave PAW DFT code. That relaxed the cell's atoms again at its volume, to 0.003 eV/Å, and found its force constants by perturbation theory, at 500 eV and Γ. They were interpolated to 4×4×4 wavevectors, with the long-ranged forces of the Born charges. A mode's diffusivity sums its couplings to the others by the heat flux, and we gave that sum's delta function a Gaussian's standard deviation of 1.2 meV, which is four spacings of the lower half of the modes. The modes have Bose–Einstein statistics, and the structure is frozen at every temperature. Anharmonicity, the long free paths of sound waves, any electrons' heat and a film's interfaces are left out.", "known_error": "It usually reads low, and it failed its check on films. For about 55 bulk oxide glasses at room temperature, it gave a median 0.8 of the measured value, and 0.65 to 1.1 for eight in ten. About a quarter of those were measured as diffusivities, which we multiplied by our own heat capacities. For 19 oxide and nitride films the median was 0.8 too, but that range was 0.5 to 1.6, and it predicted the changes between one laboratory's films no better than assuming none. In–Zn and In–Ga–Zn oxides read 0.45 to 0.75, and no oxide of Hf or Zr could be checked. Other temperatures are nearly unchecked, and the cold values can be much lower still, as Si₃N₄'s was at 100 K.", "cautions": ["Some of these results are doubtful; see the notes after them."], "at_300_k_w_per_m_k": 0.739, "along_x_y_and_z_at_300_k_w_per_m_k": [0.747, 0.761, 0.709], "by_temperature_w_per_m_k": {"100 K": 0.369, "150 K": 0.504, "200 K": 0.607, "250 K": 0.684, "300 K": 0.739, "400 K": 0.81, "500 K": 0.85, "600 K": 0.874}, "notes_on_the_results": {"cautions": ["In this cell, some interpolated modes away from Γ are imaginary, and are left out."]}}, "dielectric_response": {"method": "Perturbation theory in r²SCAN+rVV10 by our DFT code, on a shifted 2×2×2 mesh, with the ions' part from the harmonic modes at Γ. One soft mode can dominate that part in a cell.", "known_error": "These weren't themselves checked against measurements. In 356 oxide cells both constants were a median 2% above those of a method in VASP, whose static constant erred by about 25% against measured oxides. That one was 1.6 to 1.8 times too high for five of nine films with much La or Zr, and only 0.4 to 0.6 of the four highest measured constants, those of Nb₂O₅, SrTa₂O₆, LaLuO₃ and a bismuth borate.", "electronic_dielectric_constant": 5.4, "static_dielectric_constant": 20.4, "mean_born_charges_e": {"Hf": 4.66, "N": -3.11, "O": -2.59, "Sc": 3.67, "Si": 3.14}}, "notes_on_the_results": {"remarks": ["1 of the 6 melts showed Bragg peaks at first, and ended amorphous only when cooled again, faster."]}, "run_times": ["r²SCAN+rVV10 relaxation, perturbation theory with a field and Allen–Feldman sums in our DFT code (101 atoms): 844 s on 16 vCPUs (AMD EPYC)."]}